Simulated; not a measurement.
{"formula": "C18H14ClNO4", "space_group": "P-1", "property": "Bader charges", "method": {"name": "r²SCAN+rVV10, with Bader's analysis of the density", "program": "our DFT code", "known_error": "In our tests on over 100 crystals, our DFT code's and VASP's mean charges of an element differed by 0.01 e in the median, and by about 0.3 e at most, in perchlorates, where our DFT code's match a calculation with all the electrons."}, "notes": ["Sites are numbered by element in the order of the structure's list, and are given only where an element's atoms differ by 0.05 e or more.", "A Bader charge is not an oxidation state: in a salt it's usually smaller, and in an alloy it also counts how the atoms share the space.", "Our own script averages the atoms' charges, and gives any maximum of the density on a bond between two like atoms of a non-metal or metalloid to those atoms.", "The remaining notes are on the crystal's structure and ground state.", "In a crystal of molecules, the gap in r²SCAN+rVV10 was typically 35 to 45% narrower than by G₀W₀ in our tests."], "structure": {"cell": {"a": 7.749, "b": 8.865, "c": 12.137, "alpha": 110.44, "beta": 96.5, "gamma": 104.45}, "sites": [["C", "2i", 0.0037, 0.1257, 0.2281], ["C", "2i", 0.025, 0.8587, 0.2049], ["C", "2i", 0.073, 0.7122, 0.1663], ["C", "2i", 0.0779, 0.9867, 0.1631], ["C", "2i", 0.1322, 0.9654, 0.7161], ["C", "2i", 0.1488, 0.2866, 0.325], ["C", "2i", 0.1783, 0.6955, 0.0794], ["C", "2i", 0.1825, 0.9686, 0.0769], ["C", "2i", 0.2314, 0.8206, 0.0347], ["C", "2i", 0.263, 0.2014, 0.4978], ["C", "2i", 0.2683, 0.3664, 0.254], ["C", "2i", 0.2862, 0.2581, 0.4061], ["C", "2i", 0.389, 0.7054, 0.5532], ["C", "2i", 0.4049, 0.5761, 0.7605], ["C", "2i", 0.4143, 0.188, 0.563], ["C", "2i", 0.4147, 0.7657, 0.4626], ["C", "2i", 0.4393, 0.5074, 0.8543], ["C", "2i", 0.4586, 0.3045, 0.3814], ["H", "2i", 0.0325, 0.5914, 0.6609], ["H", "2i", 0.0298, 0.6138, 0.1999], ["H", "2i", 0.0652, 0.8295, 0.8319], ["H", "2i", 0.1474, 0.8896, 0.6278], ["H", "2i", 0.1306, 0.1703, 0.5201], ["H", "2i", 0.2165, 0.5811, 0.0464], ["H", "2i", 0.2234, 0.0653, 0.0413], ["H", "2i", 0.2545, 0.6629, 0.5681], ["H", "2i", 0.3109, 0.8034, 0.9659], ["H", "2i", 0.2976, 0.7743, 0.4098], ["H", "2i", 0.3088, 0.4617, 0.8755], ["H", "2i", 0.4003, 0.1435, 0.635], ["H", "2i", 0.4636, 0.3941, 0.065], ["H", "2i", 0.499, 0.4052, 0.8227], ["O", "2i", 0.0622, 0.3969, 0.3926], ["O", "2i", 0.0805, 0.104, 0.711], ["O", "2i", 0.2114, 0.4141, 0.1798], ["O", "2i", 0.2553, 0.5864, 0.7275], ["N", "2i", 0.4487, 0.3679, 0.2882], ["Cl", "2i", 0.3614, 0.0437, 0.814]], "relaxed_in": "r²SCAN+rVV10", "starting_structure": "a measured one from the Crystallography Open Database"}, "values": {"mean_charges_e": {"C": 0.26, "H": 0.12, "O": -1.18, "N": -1.29, "Cl": -0.3}, "charges_of_unlike_sites_e": {"C1": 0.03, "C2": 0.41, "C3": 0.01, "C4": -0.03, "C5": 0.63, "C6": 0.59, "C7": -0.02, "C8": -0.02, "C9": -0.02, "C10": -0.01, "C11": 1.47, "C12": -0.01, "C13": 0.02, "C14": 1.46, "C15": -0.03, "C16": -0.03, "C17": -0.03, "C18": 0.28, "H1": 0.63, "H2": 0.1, "H3": 0.09, "H4": 0.11, "H5": 0.07, "H6": 0.07, "H7": 0.06, "H8": 0.12, "H9": 0.05, "H10": 0.06, "H11": 0.06, "H12": 0.07, "H13": 0.07, "H14": 0.09, "O1": -1.15, "O2": -1.14, "O3": -1.2, "O4": -1.23}, "mean_basin_volumes_Å3": {"C": 9.3, "H": 6.0, "O": 16.4, "N": 11.7, "Cl": 30.5}}, "ground_state": {"method": "r²SCAN+rVV10", "program": "our DFT code", "energy_above_hull_meV_per_atom": 253, "magnetic_order": "none"}, "notes_on_the_results": {"notes": ["The basins leave out 3% of the cell, where the density is under 0.001 electrons per bohr³.", "The remaining notes are on the crystal's structure and ground state.", "Its volume ends 6% smaller than in the measured structure from which it began. The calculation leaves out thermal and zero-point expansion."]}, "run_times": {"this_property": ["Our DFT code, r²SCAN+rVV10 single point with Bader charges (76 atoms, 60 k-points): 73 s on 16 vCPUs (Intel Xeon)."]}}